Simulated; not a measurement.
{"formula": "BiSbO4", "space_group": "C2/c", "property": "infrared spectrum", "method": {"name": "r²SCAN, from the harmonic vibrations at Γ and the Born charges", "program": "dft", "known_error": "In our tests of r²SCAN on 200 measured infrared and Raman lines of 41 crystals, half of the frequencies were within 1.6% and nine in ten within 7%, soft ones worst, but no intensity was compared with a measurement."}, "notes": ["By symmetry, the optical modes are 7Ag + 8Bg, seen in Raman spectra alone; and 9Au + 9Bu, seen in infrared spectra alone.", "The lines are at their harmonic, transverse frequencies. Stability away from Γ wasn't calculated. Only some are described one by one, mostly the strongest. Intensities are areas, averaged over directions and for a mole of the formula as it's written. A relative one has the largest as 100, and is null where symmetry forbids the line. Brackets give the direction of the field that is absorbed. Only the main shares of the kinetic energy are given. A line with no motion named may still stretch bonds.", "The values leave out spin–orbit coupling.", "The remaining notes are on the crystal's structure and ground state.", "With spin–orbit coupling a gap in r²SCAN is usually too narrow, so it needn't be nearer the real one than the gap without."], "caution": "Some of these results are doubtful; see the notes after them.", "values": {"infrared_active_lines": 18, "strongest_line_cm-1": 373, "its_intensity_km_per_mol": 988, "total_intensity_km_per_mol": 5706, "highest_polar_longitudinal_frequency_cm-1": 750, "lines": [{"frequency_cm-1": 59, "symmetry": "Bg", "relative_intensity": null, "raman_active": true, "kinetic_energy": "Bi 99%"}, {"frequency_cm-1": 155, "symmetry": "Bu (⊥ b)", "relative_intensity": 42, "raman_active": false, "kinetic_energy": "O 42%, Bi 37%, Sb 21%"}, {"frequency_cm-1": 203, "symmetry": "Bu (⊥ b)", "relative_intensity": 30, "raman_active": false, "kinetic_energy": "O 67%, Sb 29%"}, {"frequency_cm-1": 257, "symmetry": "Au (∥ b)", "relative_intensity": 68, "raman_active": false, "kinetic_energy": "O 78%, Sb 22%"}, {"frequency_cm-1": 373, "symmetry": "Bu (⊥ b)", "relative_intensity": 100, "raman_active": false, "kinetic_energy": "O 89%"}, {"frequency_cm-1": 419, "symmetry": "Bu (⊥ b)", "relative_intensity": 95, "raman_active": false, "kinetic_energy": "O 57%, Sb 41%", "motion": "stretches Sb–O"}, {"frequency_cm-1": 622, "symmetry": "Bu (⊥ b)", "relative_intensity": 65, "raman_active": false, "kinetic_energy": "O 95%", "motion": "stretches Sb–O"}, {"frequency_cm-1": 633, "symmetry": "Au (∥ b)", "relative_intensity": 81, "raman_active": false, "kinetic_energy": "O 93%", "motion": "stretches Sb–O"}, {"frequency_cm-1": 666, "symmetry": "Bu (⊥ b)", "relative_intensity": 42, "raman_active": false, "kinetic_energy": "O 95%", "motion": "stretches Sb–O"}, {"frequency_cm-1": 774, "symmetry": "Bg", "relative_intensity": null, "raman_active": true, "kinetic_energy": "O 100%", "motion": "stretches Sb–O"}], "all_absorbing_lines_cm-1": [78, 122, 155, 203, 211, 257, 263, 273, 283, 332, 373, 396, 419, 513, 622, 633, 666, 702], "their_relative_intensities": [7, 3, 42, 30, 0, 68, 2, 1, 23, 6, 100, 4, 95, 3, 65, 81, 42, 5]}, "structure": {"cell": {"a": 12.055, "b": 4.917, "c": 5.508, "beta": 104.95}, "sites": [["Bi", "4e", 0, 0.2379, 0.25], ["Sb", "4c", 0.25, 0.25, 0], ["O", "8f", 0.0963, 0.0921, 0.9614], ["O", "8f", 0.1879, 0.46, 0.6829]], "relaxed_in": "r²SCAN", "starting_structure": "a measured one from the Crystallography Open Database"}, "measured": ["The measured highest Raman-active phonon that isn't an LO mode is 783 cm⁻¹, at room temperature, by Raman scattering, on a polycrystal (Errandonea et al., Inorganic Chemistry, 2016).", "A measured frequency includes anharmonicity, which a harmonic one leaves out, and a mode that the measurement doesn't see can lie higher."], "ground_state": {"method": "r²SCAN", "program": "dft", "energy_above_hull_meV_per_atom": 0, "magnetic_order": "none"}, "notes_on_the_results": {"notes": ["The second strongest line, at 419 cm⁻¹, is 95% as strong as the strongest, so a small error could make them change places.", "The Born charges, as means over directions and each element's atoms, are 4.42 for Bi, 5.30 for Sb and −2.43 for O.", "The remaining notes are on the crystal's structure and ground state.", "Without spin–orbit coupling, a wide gap in r²SCAN of an oxide of Bi is typically within about 10% of the measured edge of absorption."]}, "run_times": {"this_property": ["r²SCAN DFPT Γ-point phonons, permittivity and Born charges with their ground state (12 atoms, 60 k-points, 96-point k-mesh for the field's response in a reduced basis): 3.9 min on 16 vCPUs (AMD EPYC)."]}}